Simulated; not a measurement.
{"formula": "Zr2Ir2Ga", "space_group": "C2/c", "property": "electric field gradients and quadrupole couplings", "method": {"name": "r²SCAN", "program": "dft", "known_error": "These runs use's own PAW data, which differ from the ground state's."}, "notes": ["The gradients are for atoms at rest. Vzz is the tensor's principal value of largest size. A coupling is the size of eQVzz/h, for the isotope's tabulated quadrupole moment Q (Stone, IAEA, INDC(NDS)-0833, 2021).", "Spin–orbit coupling is left out, which can move the gradients at and beside Ir. In our tests it moved some heavy elements' by next to nothing, and Bi's in Bi₂Se₃ by over half."], "caution": "Some of these results are doubtful; see the notes after them.", "structure": {"cell": {"a": 9.549, "b": 5.549, "c": 6.982, "beta": 106.79}, "sites": [["Zr", "8f", 0.1571, 0.1299, 0.1549], ["Ir", "8f", 0.1307, 0.3857, 0.4901], ["Ga", "4e", 0, 0.7148, 0.25]], "relaxed_in": "r²SCAN", "starting_structure": "a calculated one from the Alexandria database"}, "values": {"sites": {"Zr": {"Vzz_1e21_V_per_m2": 4.01, "asymmetry": 0.92, "isotope": "91Zr", "quadrupole_coupling_size_MHz": 17.1, "highest_NQR_line_MHz": 4.58}, "Ir": {"Vzz_1e21_V_per_m2": 32.7, "asymmetry": 0.88, "Vzz_axis": "at 60° to its shortest bond (to Ga)", "isotope": "191Ir", "quadrupole_coupling_size_MHz": 646, "highest_NQR_line_MHz": 362}, "Ga": {"Vzz_1e21_V_per_m2": 3.99, "asymmetry": 0.66, "isotope": "69Ga", "quadrupole_coupling_size_MHz": 16.5, "highest_NQR_line_MHz": 8.82}}}, "ground_state": {"method": "r²SCAN", "program": "dft", "energy_above_hull_meV_per_atom": 89, "magnetic_order": "none"}, "notes_on_the_results": {"notes": ["By Löwdin's projections in the DFT code, Ir's d orbitals hold 8.03 electrons, and dxy + dx²−y² − (dxz + dyz)/2 − dz² is −0.09, with z along the axis of Vzz. These counts move charge from anions to cations, so they compare only between sites with like neighbours, and to about 0.03 electron. A positive imbalance makes Vzz more positive, but uneven p orbitals, which aren't counted, often outweigh it.", "The gradient at Ir is less sure than the known error says.", "At Zr and Ga, a coarser mesh of k-points may change the gradient by up to a quarter, or by 0.04 × 10²¹ V/m² where it is small.", "Where the asymmetry is near 1, Vzz's sign and axis say little."]}, "run_times": {"this_property": ["r²SCAN single point with electric field gradients (10 atoms, 2,250 k-points): 1.9 min on 16 vCPUs (Intel Xeon).", "r²SCAN single point with electric field gradients on a coarser k-mesh as a check (10 atoms, 1,152 k-points): 1.9 min on 4 vCPUs (Intel Xeon).", "r²SCAN single point (10 atoms, 567 k-points): 25 s on 16 vCPUs (Intel Xeon).", "Together these used 45 vCPU-minutes."]}}